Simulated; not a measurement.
{"formula": "MgPd2PtO6", "space_group": "Cmmm", "property": "point defect", "of": {"defect": "Li on Mg's site"}, "method": {"name": "HSE06 supercell at one k-point, with the atoms held where r²SCAN left them after a search in PBEsol, and corrected for its size", "program": "VASP 6.6.1, with our DFT code for the band gap and the permittivities, and pydefect 0.10.1 for the correction", "known_error": "Only two deep acceptors' levels were checked, which were 0.06 and 0.13 eV deeper than measured; those tests had no host whose gap r²SCAN closes."}, "notes": ["Charges from +1 to −1 were calculated, in a supercell of 80 atoms whose images lie 9.5 Å apart. There, at one mean-value k-point, away from Γ, VASP relaxed eight defect structures with PBEsol, and then, with r²SCAN, the best at each charge that the defect held. A relaxation stops, often at its first step in the second functional, once it is predicted to gain under 4 meV more in the first or 8 meV in the second, and that gain is counted. One that runs out of steps may have up to 50 meV left. The size correction (after Kumagai and Oba) uses a static permittivity of 18 to 28 by axis, from our DFT code's perturbation theory with r²SCAN. That functional gives this crystal a direct gap of only 0.07 eV, so the permittivity is a rough one, from a coarse k-mesh that avoids the points of high symmetry.", "This method can miss carriers that trap themselves on low-spin Co in its oxides, so it may miss one on Pd and Pt here, and a shallow level may in truth be deep.", "A shallow level's depth isn't the hybrid's own, since the model takes its mass and permittivity from the study in r²SCAN."], "caution": "Some of these results are doubtful; see the notes after them.", "structure": {"cell": {"a": 7.094, "b": 9.887, "c": 3.153}, "sites": [["Mg", "2a", 0, 0, 0], ["Pd", "4f", 0.25, 0.25, 0.5], ["Pt", "2b", 0.5, 0, 0], ["O", "4j", 0, 0.149, 0.5], ["O", "8p", 0.2101, 0.3737, 0]], "relaxed_in": "r²SCAN", "starting_structure": "a calculated one from the Open Quantum Materials Database"}, "values": {"host_band_gap_eV": 0.49, "stable_charges": [0, -1], "transition_levels": [{"charges": "0/-1", "above_valence_band_eV": 0.01, "below_conduction_band_eV": 0.48, "kind": "shallow acceptor"}]}, "ground_state": {"method": "r²SCAN", "program": "our DFT code", "energy_above_hull_meV_per_atom": 39, "magnetic_order": "none"}, "notes_on_the_results": {"notes": ["VASP then ran HSE06 on two of the defect's structures and on the perfect cell, with the atoms held. Those are the states that were stable in r²SCAN or might become so, and the hybrid hasn't tested any other charge. The valence-band top is the perfect cell's highest level, moved by r²SCAN's step from its k-point to the true top, and the gap of 0.5 eV is HSE06's by our DFT code. Spin–orbit coupling is left out, and may narrow that gap by up to a few tenths of an eV.", "As the Fermi level rises through the gap, the defect's charge goes from 0 to −1. (0/−1) is shallow: no deeper state of its hole was found, and a hydrogen-like model with a calculated band mass of 0.37 free-electron masses binds it by roughly 0.011 eV. No positive state was found to be stable in the gap.", "Counting from the valence-band top, the study from r²SCAN's energies, in the same gap, has (0/−1) shallow, about 0.011 eV from the valence-band top by a hydrogen-like model.", "At a charge of −1, it has 8 O at 2.17 to 2.44 Å, where Mg had 8 O at 2.16 to 2.41 Å.", "In HSE06 some of the charge is in a band at a charge of 0, so that state is left out.", "These further numbers aren't settled. A state at a charge of 0 isn't counted, since some of the charge is in a band. If it is counted, then by HSE06's own states, at 0 and −1, (0/−1) lies 0.38 eV inside the valence band. The energy of so spread a hole depends on the cell. At its one k-point, the perfect crystal's highest filled level lies 0.66 eV below the valence-band top, and the hole gains up to 0.15 eV by exchange with itself.", "With so narrow a gap in r²SCAN the bands are far from parabolic, so the band mass is rough, and so is a shallow level's depth. Only the nearest neighbours are listed, so longer bonds may be left out.", "In r²SCAN the crystal's bands meet or nearly do, so its step to the valence-band top is rough.", "The remaining notes are on the crystal's structure and ground state.", "In r²SCAN, a gap as narrow as this crystal's is often half the real one, or less.", "Spin–orbit coupling takes the ground state's density of states at the Fermi level from 0.00 to 0.06 per eV per atom."]}, "run_times": {"this_property": ["Our DFT code, r²SCAN single point, 2 runs (10 atoms): 8 s (105 k-points) and 12 s (360 k-points) on 4 vCPUs (AMD EPYC).", "Our DFT code, HSE06 single point with band energies, 2 runs (10 atoms, 150 k-points, bands at 4 k-points): 76 to 77 s each on 16 vCPUs (AMD EPYC).", "Our DFT code, HSE06 single point (10 atoms, 150 k-points): 38 s on 16 vCPUs (AMD EPYC).", "Our DFT code, r²SCAN single point with band energies (10 atoms, 189 k-points, bands at 4 k-points): 9 s on 4 vCPUs (AMD EPYC).", "Our DFT code, r²SCAN DFPT permittivity and Born charges with their ground state (10 atoms, 105 k-points): 1.7 min on 16 vCPUs (AMD EPYC).", "Our DFT code, r²SCAN DFPT Γ-point phonons with their ground state (10 atoms, 105 k-points): 9.4 min on 16 vCPUs (AMD EPYC).", "pydefect, finite-size charge corrections, 11 runs: 2 to 3 s each on 4 vCPUs, summing to 24 s.", "Its runs, timed or not, include those on the perfect crystal, and the semilocal search for the defect's structures."]}}